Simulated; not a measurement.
{"formula": "GeSi3", "space_group": "P-4m2", "property": "a dopant's or impurity's charge states, levels and formation energy", "of": {"defect": "C on Ge's site"}, "series": ["Guests on Ge's site in GeSi3 (P-4m2)", "C on Ge's site in different crystals"], "results": {"r²SCAN": {"method": {"name": "r²SCAN supercell at one k-point, searched from several starting structures in PBEsol, corrected for its size, and set against HSE06's band edges, with the energies of the states that are stable or nearly so from a larger supercell of 96 atoms at four k-points", "program": "VASP 6.6.1 for the supercells and the alignment of the band edges, and our DFT code for the host's permittivities, gap in HSE06 and competing phases, with our own scripts for the search, the relaxations and the size correction", "known_error": "As it's run here, against 16 measured levels of s and p elements on a site (12 in Si or Ge), this method was 0.09 eV off on average, or 7% of the gap (34% at worst), where guessing mid-gap is 31% off. That passed our mark. It gave no value for 2 more. For impurities of all sorts it missed our pass mark in Ge, since it lacked over a fifth of the levels and it often mistook the change from one guest to another: 29 levels were 24% of the gap off on average, and mostly too high. The tests of the method as it's run here weren't blind: the calculation, and our rules for which values count, were refined after results on those cases had been seen, though nothing was fitted to them. Formation energies were checked only for 8 interstitial 3d metals in Si, and were 0.43 eV (16%) from measured ones on average, and mostly too low.", "formation_energies": "They are VASP's, all raised by 0.03 eV, which is our DFT code's difference from it on single points at a charge of 0, each with its own elements. That is because VASP's PAW files here are lighter."}, "values": {"host_band_gap_in_HSE06_eV": 0.92, "stable_charges": [0], "transition_levels": [], "formation_energy_with_fermi_level_at_valence_band_top_eV": {"0": 2.12}, "formation_energy_with_fermi_level_in_mid_gap_eV": 2.12, "growth_for_these_energies": {"favours_the_defect": "most", "chemical_potentials_from_elements_at_0_K_eV": {"C": -0.59, "Ge": 0.0}, "in_equilibrium_with": ["the phases into which the crystal would decompose, in its place", "elemental Ge", "elemental Si", "solid SiC from the Materials Project"]}}, "bader_charges": {"method": "Bader's partition of r²SCAN's density in our DFT code, on VASP's structures and spins, in units of e. They are usually much smaller than formal charges.", "doubt": "For this defect, or for many in silicon, our DFT code warned of the partition, or left some electrons in basins without a nucleus. So all these charges may be far off.", "by_the_cell's_charge": {"0": {"guest": -2.5, "atom_that_it_replaces": -0.38, "nearest_neighbours": [{"element": "Si", "count": 4, "mean_charge": 0.71, "in_the_perfect_crystal": 0.17}]}}}, "second_code": {"method": "Our DFT code repeated the stable states in r²SCAN as single points on VASP's structures and spins, with its own PAW files and its own energies of the elements. It then searched each for a lower electronic state, with the spin free and the atoms held. The structures, the band edges, any change in a larger supercell and any hydrogen-like estimate are taken from the first calculation, so those aren't checked.", "formation_energy_from_the_elements_in_mid_gap": {"VASP_eV": 1.5, "dft_eV": 1.53, "difference_as_percent": 2.1}, "search_by_charge": {"0": "It found no state more than 0.05 eV lower."}}}, "HSE06": {"method": {"name": "HSE06 supercell at one k-point, with the atoms relaxed from where r²SCAN left them after a search in PBEsol, and corrected for its size, with r²SCAN's changes of energy in a larger supercell of 96 atoms at four k-points", "program": "Our DFT code, after the semilocal runs in VASP 6.6.1, with our own scripts for the search, the relaxations and the size correction", "known_error": "As it's run here, against 18 measured levels of s and p elements on a site (13 in Si or Ge), this method was 0.08 eV off on average, or 9% of the gap (36% at worst), and mostly too high, where guessing mid-gap is 32% off. That passed our mark. For impurities of all sorts it missed our pass mark in Ge, since it lacked over a fifth of the levels and it often mistook the change from one guest to another: 30 levels were 24% of the gap off on average, and mostly too high. The tests of the method as it's run here weren't blind: the calculation, and our rules for which values count, were refined after results on those cases had been seen, though nothing was fitted to them."}, "values": {"host_band_gap_eV": 0.91, "stable_charges": [0], "transition_levels": []}}, "DD-RSH-CAM": {"method": {"name": "DD-RSH-CAM supercell at one k-point, with the atoms relaxed from where r²SCAN left them after a search in PBEsol, and corrected for its size, with r²SCAN's changes of energy in a larger supercell of 96 atoms at four k-points", "program": "Our DFT code, after the semilocal runs in VASP 6.6.1, with our own scripts for the search, the relaxations and the size correction", "known_error": "As it's run here, against 16 measured levels of s and p elements on a site (13 in Si or Ge), this method was 0.10 eV off on average, or 10% of the gap (42% at worst), and mostly too high, where guessing mid-gap is 31% off. That passed our mark. It gave no value for 2 more. For impurities of all sorts it missed our pass mark in Ge, since it lacked over a fifth of the levels and it often mistook the change from one guest to another: 30 levels were 23% of the gap off on average, and mostly too high. The tests of the method as it's run here weren't blind: the calculation, and our rules for which values count, were refined after results on those cases had been seen, though nothing was fitted to them."}, "values": {"host_band_gap_eV": 0.86, "stable_charges": [0], "transition_levels": []}}}, "agreement": "The functionals r²SCAN, HSE06 and DD-RSH-CAM agree that this defect stays neutral, with no donor or acceptor level. These results aren't independent: the hybrids start from r²SCAN's structures and spins, or from each other's, and try no other charge, and r²SCAN takes HSE06's band edges.", "formation_energy_from_the_elements_in_mid_gap": {"about": "The guest comes from its element at 0 K, and any atom that it replaces returns to its own, so no compound limits their chemical potentials. The Fermi level is in the middle of HSE06's gap, and each method has its own lowest charge there. The elements have r²SCAN's structures and magnetic orders in each method, but for weak moments and moves worth under 0.05 eV, and any change that r²SCAN found in a larger supercell is added in each. Unless it's noted otherwise, the r²SCAN and rev-vdW-DF2 values are VASP's, shifted by our DFT code's difference from it on single points in r²SCAN. The HSE06 value comes from the same code and supercells as its levels, with no dispersion forces. The rev-vdW-DF2 value comes from single points in VASP on r²SCAN's structures and spins, at each charge within 0.5 eV of the lowest in r²SCAN. HSE06's and rev-vdW-DF2's formation energies haven't been checked against measurements.", "r²SCAN": {"program": "VASP, shifted towards our DFT code", "charge": 0, "energy_eV": 1.53}, "HSE06": {"program": "our DFT code", "charge": 0, "energy_eV": 1.6, "by_charge_with_fermi_level_at_valence_band_top_eV": {"0": 1.6}}, "rev-vdW-DF2": {"program": "VASP, shifted towards our DFT code", "charge": 0, "energy_eV": 1.1}, "agreement": {"on_the_sign": "they agree", "spread_eV": 0.5, "spread_as_percent_of_the_mean_size": 35}}, "explaining_quantities": {"about": "These are for the first supercell, and the charges that came out stable, except those whose energy is only an estimate. Each functional relaxes from the last one's structure, and stops once it's predicted to gain under 8 meV more (16 in r²SCAN, after its first step), so distances may be a few hundredths of an Å off its own minimum, or still the last one's. One k-point can split bonds that should be equal, by as much as 6% for a soft centre in a narrow gap, and so a splitting of that size doesn't show a real distortion. A guest's move off its site may be false too. Orbitals are Kohn–Sham ones at the supercell's one k-point, which misses the band edges, and count from that functional's own valence-band top with no correction for the cell's charge, so they aren't transition levels. The nearest atoms needn't all be bonded.", "host_band_edges_on_r²SCAN's_structure_with_the_mean_potentials_aligned": {"r²SCAN": {"valence_band_top_eV": 0.0, "conduction_band_bottom_eV": 0.57}, "HSE06": {"valence_band_top_eV": -0.23, "conduction_band_bottom_eV": 0.69}}, "host_static_permittivity_in_r²SCAN_principal_values": [12.4, 12.4, 12.4], "r²SCAN": {"moments_and_shares": "within VASP's atomic spheres", "nearest_atoms_of_the_replaced_atom_Å": {"Si": [2.39, 2.39, 2.4, 2.4]}, "by_charge": {"0": {"no_atom_moved_in_this_functional": true, "nearest_atoms_Å": {"Si": [2.0, 2.01, 2.01, 2.02]}, "guest_off_its_site_Å": 0.01, "largest_move_of_a_host_atom_Å": 0.4, "the_cell's_moment_μB": 0, "highest_filled_orbital": {"eV": -0.22, "percent_on_the_guest": 1}, "lowest_empty_orbital": {"eV": 1.06, "percent_on_the_guest": 1}}}}, "HSE06": {"moments_and_shares": "Hirshfeld's and Voronoi's, in our DFT code", "nearest_atoms_of_the_replaced_atom_Å": {"Si": [2.39, 2.39, 2.4, 2.4]}, "by_charge": {"0": {"nearest_atoms_Å": {"Si": [2.01, 2.01, 2.02, 2.02]}, "guest_off_its_site_Å": 0.01, "largest_move_of_a_host_atom_Å": 0.39, "the_cell's_moment_μB": 0, "highest_filled_orbital": {"eV": -0.25, "percent_on_the_guest": 1}, "lowest_empty_orbital": {"eV": 1.45, "percent_on_the_guest": 2}}}}, "DD-RSH-CAM": {"moments_and_shares": "Hirshfeld's and Voronoi's, in our DFT code", "nearest_atoms_of_the_replaced_atom_Å": {"Si": [2.39, 2.39, 2.4, 2.4]}, "by_charge": {"0": {"no_atom_moved_in_this_functional": true, "nearest_atoms_Å": {"Si": [2.0, 2.01, 2.01, 2.02]}, "guest_off_its_site_Å": 0.01, "largest_move_of_a_host_atom_Å": 0.4, "the_cell's_moment_μB": 0, "highest_filled_orbital": {"eV": -0.24, "percent_on_the_guest": 1}, "lowest_empty_orbital": {"eV": 1.37, "percent_on_the_guest": 2}}}}}, "structure": {"host": {"relaxed_in": "r²SCAN", "relaxed_by": "our DFT code", "cell": {"a": 3.886, "c": 5.493}, "sites": [["Ge", "1a", 0, 0, 0], ["Si", "1c", 0.5, 0.5, 0.5], ["Si", "2g", 0, 0.5, 0.2549]], "starting_structure": "an ordered model of a disordered alloy, made by putting other elements into a structure from the Materials Project or the Crystallography Open Database and relaxing it with the learned potential PET-OMat"}, "defect_in_r²SCAN": {"supercell_vectors_Å": [[-3.886, -7.771, -5.493], [3.886, -7.771, 5.493], [-7.771, 3.886, 5.493]], "the_16_nearest_atoms_from_the_guest_by_charge_Å": {"0": [["Si", 0.0, 1.64, 1.15], ["Si", 0.0, -1.64, 1.15], ["Si", -1.64, 0.01, -1.17], ["Si", 1.63, 0.0, -1.19], ["Si", 1.9, 1.86, 2.65], ["Si", -1.89, -1.88, 2.66], ["Si", -1.87, -1.89, -2.67], ["Si", -1.89, 1.89, 2.66], ["Si", -1.87, 1.91, -2.66], ["Si", 1.9, -1.89, 2.66], ["Si", 1.89, -1.89, -2.66], ["Si", 1.89, 1.89, -2.66], ["Ge", -3.78, 0.03, 0.04], ["Ge", 3.8, -0.03, -0.04], ["Ge", 0.04, 3.82, -0.01], ["Ge", -0.02, -3.82, -0.02]]}}}, "notes": {"on all the methods": ["Charges from +2 to −2 were calculated, in a supercell of 48 atoms whose images lie 10.3 Å apart. There, at one mean-value k-point, away from Γ, VASP relaxed 17 defect structures with PBEsol, and then, with r²SCAN, the best at each charge that the defect held. A relaxation stops, often at its first step in the second functional, once it is predicted to gain under 4 meV more in the first or 8 meV in the second (16 after its first step), and that gain is counted. One that runs out of steps may have up to 50 meV left. The size correction (after Kumagai and Oba) uses a static permittivity of 12.4. Of the structures in PBEsol, 4 began from random distortions, at a charge of 0. Where PBEsol left other forms near the best there, the lowest few were relaxed in r²SCAN too. That stage found no clearly lower state that is counted.", "At a charge of 0, it has 4 Si at 2.01 Å, where Ge had 4 Si at 2.39 Å.", "An electron that might trap itself beside it wasn't sought.", "Only the nearest neighbours are listed, so longer bonds may be left out.", "Every value leaves out spin–orbit coupling, which in r²SCAN narrows the host's gap by 0.04 eV (7%).", "The host was relaxed with its symmetry kept. On a coarser k-mesh that both codes took, VASP's gap with the supercell's PAW files differs from our DFT code's in HSE06 by +0.010 eV (+1.1%), and in DD-RSH-CAM by +0.031 eV (+3.5%).", "DD-RSH-CAM's share of exact exchange comes from the electronic permittivity in r²SCAN, and wasn't made self-consistent. Fitted to the screening in the random-phase approximation on r²SCAN's bands, its inverse range is 1.23 Å⁻¹.", "The search can still miss a lower structure. In 91 settled defects of a random sample, twelve further random starting structures at each charge that they held lowered the least energy at some Fermi level by over 0.1 eV in 11, in r²SCAN's first supercell. The median of those falls was 0.4 eV (17% of the gap), and the largest 1.9 eV. Counting unstable charges too, 27 of 424 states fell by over 0.1 eV. This record's values include no such further random structures.", "To scale any error here, 0.1 eV is 11% of this crystal's gap in HSE06. The tests and other runs of ours that the methods' notes cite mostly used earlier builds of the programs."], "on r²SCAN": ["Aligned by the mean electrostatic potential, HSE06's valence-band top lies 0.23 eV below r²SCAN's, and its conduction-band bottom 0.12 eV above r²SCAN's, whose gap is 0.57 eV with the supercell's settings. Unless it is said below, a deep level stays put while those edges move, so its depth changes by that edge's shift.", "With r²SCAN, VASP also relaxed the states that are stable or nearly so in a larger supercell, of 96 atoms whose images lie 13.5 Å apart, and corrected them likewise. That changed their energies by −0.03 eV at 0. In that cell they and the perfect crystal were last relaxed with four k-points in place of one, which by itself changed their energies by up to 0.01 eV. The results include those changes, while the structures are the first cell's. Any other charge takes the change of the nearest one that was repeated. Counting from the valence-band top, the first cell alone gave no level in the gap.", "The defect is neutral at every Fermi level, with no level in the gap.", "These energies put the crystal 8 meV per atom above its competing phases of other formulas, which is within the functional's error, so it is taken as level with them, which narrows the chemical potentials' range or fixes them.", "The chemical potentials rest on energies at 0 K in r²SCAN, by our DFT code, of the elements, the host and any competing phases, each relaxed within its symmetry and searched for lower magnetic states in small cells. Those phases were picked from lists of known and predicted crystals by earlier calculations and learned potentials' estimates, so one may have been missed. Unmeasured cells that seem to be only the host with a little of the guest weren't counted."], "on HSE06": ["Our DFT code then relaxed the perfect cell and one of the defect's structures in HSE06, on the same lattice. The perfect cell's atoms hardly moved. The valence-band top and the gap of 0.91 eV are HSE06's by our DFT code for the crystal's own cell, whose atoms were relaxed likewise, but on a k-mesh and with its symmetry kept. That narrowed the gap by 0.01 eV.", "At each structure's end our DFT code searched for a lower electronic state, with the net spin free. The atoms were held in that search, so it can miss a state that is lower only once they have moved. For the states that count it found none more than 0.03 eV lower.", "With r²SCAN, VASP also relaxed the states that are stable or nearly so in a larger supercell, of 96 atoms whose images lie 13.5 Å apart, and corrected them likewise. That changed their energies by −0.03 eV at 0. In that cell they and the perfect crystal were last relaxed with four k-points in place of one, which by itself changed their energies by up to 0.01 eV. HSE06 wasn't run in that cell, and its energies at those charges are given the same changes. Any other charge takes the change of the nearest one that was repeated.", "The defect is neutral at every Fermi level, with no level found in the gap. No positive state was found to be stable in the gap. No negative state was found to be stable in the gap.", "Counting from the valence-band top, the study from r²SCAN's energies, in HSE06's gap of 0.92 eV on r²SCAN's structure, has no level in the gap.", "The defect's own relaxation in HSE06 gained 0.00 eV at 0."], "on DD-RSH-CAM": ["Our DFT code then relaxed the perfect cell and one of the defect's structures in DD-RSH-CAM, on the same lattice. The perfect cell's atoms hardly moved. The valence-band top and the gap of 0.86 eV are DD-RSH-CAM's by our DFT code for the crystal's own cell, whose atoms were relaxed likewise, but on a k-mesh and with its symmetry kept. That narrowed the gap by 0.03 eV. DD-RSH-CAM's share of exact exchange falls from 100% at short range to 8% at long range, which is the inverse of the crystal's electronic permittivity, and is half way between at 0.4 Å.", "At each structure's end our DFT code searched for a lower electronic state, with the net spin free. The atoms were held in that search, so it can miss a state that is lower only once they have moved. For the states that count it found none more than 0.03 eV lower.", "With r²SCAN, VASP also relaxed the states that are stable or nearly so in a larger supercell, of 96 atoms whose images lie 13.5 Å apart, and corrected them likewise. That changed their energies by −0.03 eV at 0. In that cell they and the perfect crystal were last relaxed with four k-points in place of one, which by itself changed their energies by up to 0.01 eV. DD-RSH-CAM wasn't run in that cell, and its energies at those charges are given the same changes. Any other charge takes the change of the nearest one that was repeated.", "The defect is neutral at every Fermi level, with no level found in the gap. No positive state was found to be stable in the gap. No negative state was found to be stable in the gap.", "Counting from the valence-band top, the study from r²SCAN's energies, in HSE06's gap of 0.9 eV, has no level in the gap.", "The defect's own relaxation in DD-RSH-CAM gained 0.00 eV at 0."]}, "run_times": ["HSE06 single point, with a search for lower states, in our DFT code (48 atoms): 133 s on 8 vCPUs (AMD EPYC).", "HSE06 relaxation, with a search for lower states, in our DFT code, 2 runs (48 atoms): 93 to 138 s each on 8 vCPUs (AMD EPYC, Intel Xeon).", "HSE06 band edges of the host in our DFT code, 2 runs (4 atoms): 6 s each on 16 vCPUs (AMD EPYC).", "HSE06 relaxation of the host's own cell in our DFT code (4 atoms): 11 s on 8 vCPUs (Intel Xeon).", "DD-RSH-CAM single point, with a search for lower states, in our DFT code (48 atoms): 189 s on 8 vCPUs (AMD EPYC).", "DD-RSH-CAM relaxation, with a search for lower states, in our DFT code, 2 runs (48 atoms): 131 to 189 s each on 8 vCPUs (AMD EPYC, Intel Xeon).", "DD-RSH-CAM band edges of the host in our DFT code, 2 runs (4 atoms): 6 to 7 s each on 16 vCPUs (AMD EPYC).", "DD-RSH-CAM relaxation of the host's own cell in our DFT code (4 atoms): 11 s on 8 vCPUs (AMD EPYC).", "HSE06 single point of a reference in our DFT code, 2 runs (2 to 4 atoms): 16 to 22 s each on 8 vCPUs (AMD EPYC).", "r²SCAN single point, with a search for lower states, in our DFT code, 2 runs (48 atoms): 23 to 36 s each on 8 vCPUs (AMD EPYC, Intel Xeon).", "r²SCAN single point of a reference in our DFT code, 2 runs (2 to 4 atoms): 4 s each on 8 vCPUs (AMD EPYC)."]}